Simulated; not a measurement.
{"step": "SiFN(CH3)2* → SiN(CH3)2* + F*", "face": "PtSi(011)", "about": "Part of a network of reactions for the thermal atomic layer deposition of PtSi on itself. The slab was cut from the crystal at rev-vdW-DF2's lattice (a = 5.657, b = 3.626, c = 5.967 Å), and is 8.2 Å thick, with its lowest 50% of atoms held and Si outermost. In rev-vdW-DF2 it had the lowest surface energy of 37 endings of 9 low-index faces that aren't polar, each in its smallest cell, at chemical potentials midway between those of the film's equilibria with its two neighbouring solids. In rev-vdW-DF2's tests of this slab with Cl, CO and an adatom, a finer k-mesh than the energies' moved an energy of adsorption by up to 0.02 eV (1.4%), and more held layers by 0.11 eV (9.7%), where the percentages are of those energies' mean size.", "method": "Plane-wave PAW DFT in our DFT code. rev-vdW-DF2 made the structures and vibrations, from starts that learned potentials proposed, and r²SCAN+rVV10, optB88-vdW and RPBE are single points on those structures. optB88-vdW is close kin to rev-vdW-DF2, so their agreement shows little, and RPBE has no dispersion, so it binds large fragments too weakly. A star marks what is adsorbed. Each fragment is alone in its cell on a clean face, where a film that grows is crowded and rough. Energies are electronic, with no zero-point energy unless they say so. The slab is Pt48Si48, with its lowest 48 atoms held, in a cell of 1.58 nm² by 25 Å, with a dipole correction. Its k-mesh is 2×2 shifted for structures and 2×2 shifted for energies, which are extrapolated from a Gaussian smearing of 0.2 eV. Each energy had a search for lower electronic states. rev-vdW-DF2's also tested for a magnet, and the other methods have spin only where it found one. Wavenumbers are with the slab held still, so by the reduced mass the stretch of a bond to one of its atoms is too low, by up to about half where that atom is much the lighter. Reactants and products are each at their lowest found, and apart, from runs that aren't among those timed here. Atoms count as bonded within 1.22 times the sum of their covalent radii plus 0.1 Å, and hollows of different stacking aren't told apart.", "search": "The learned potential PET-MAD began 18 scans and 40 guesses with the bonds half made, and refined the lowest, which it also tried at 24 other places. Another learned potential climbed from 32 copies of the lowest tops. DFT tried 4 of the lowest paths, and a lower one may exist. Moves between sites and conformers are taken to be faster than the step. One calculator jumped between all these structures, which is the likely cause of any warning on its trajectory's energy.", "known_errors": ["Against 15 barriers of small molecules on Ru, Rh, Ir and NiAl, derived from measurements (three are those of functionals that match molecular beams, one of them RPBE), the mean absolute error was 0.41 eV (46% of the mean size) in rev-vdW-DF2, 0.50 (55%) in r²SCAN+rVV10, 0.35 (39%) in optB88-vdW and 0.16 (18%) in RPBE. On average rev-vdW-DF2 put the 7 from the gas 0.56 eV (77%) too low, the 5 splittings on the surface 0.29 eV (31%) too low and the 3 recombinations 0.28 eV (22%) too high. In rev-vdW-DF2, 29 differences between them of over 0.2 eV (0.87 on average) were 58% off, and 86% had the right sign. So rev-vdW-DF2 missed our pass mark (0.2 eV and 25%, with differences under 50% off and 85% right in sign). RPBE met it. Trends between faces are barely tested. No measured case had a halogen, a precursor or a large ligand, or was on Mo or a silicide.", "A random 162 steps were searched again on PET-MAD alone, about three times as hard and from another seed. In rev-vdW-DF2 its top was over 0.1 eV lower (about 14% of a typical barrier) in 24, and that much higher in 11. Only 10 of the lower ones were converged saddles that lead to the products, and those were at most 0.5 eV lower.", "As a test of the program alone, VASP made r²SCAN+rVV10 single points on the same structures for 1099 steps of smaller fragments without spin. Its barriers differed from our DFT code's by a mean 0.004 eV (0.6% of their mean size), and by at most 0.03."], "outcome": "The top is a saddle that was converged on DFT's forces, with a negative curvature along its mode. DFT relaxations from its two sides gave the structures before and after it. Those could stop at 0.05 eV/Å, so either may be a shelf and no true minimum.", "top_above_the_reactants_eV": {"rev-vdW-DF2": 0.86, "r²SCAN+rVV10": 1.03, "optB88-vdW": 0.81, "RPBE": 0.87, "range": "0.22 eV, 25% of their mean size (0.22 eV without RPBE)"}, "reaction_energy_eV": {"rev-vdW-DF2": -0.14, "r²SCAN+rVV10": -0.2, "optB88-vdW": -0.15, "RPBE": -0.29, "range": "0.15 eV, 77% of their mean size (0.06 eV without RPBE)", "signs": "agree"}, "rates": {"about": "By transition-state theory, at kT/h over the highest in free energy of the top and the two sides, with no tunnelling, diffusion or count of equivalent paths. Where two fragments meet, a constant is per site, and is to be multiplied by both coverages. The adsorbate's atoms vibrate harmonically on a rigid slab, with imaginary modes and those under 50 cm⁻¹ raised to that, which understates the entropy of what is loosely bound.", "°C": [200, 300, 400], "forward": {"rev-vdW-DF2_zero_point_change_to_the_top_eV": -0.05, "rev-vdW-DF2_prefactor_over_the_top_at_300_°C_per_s": "1.2e+13", "log10_rate_constant_per_s": {"rev-vdW-DF2": [4.4, 6.0, 7.1], "r²SCAN+rVV10": [2.6, 4.5, 5.8], "optB88-vdW": [4.9, 6.4, 7.4], "RPBE": [4.3, 5.9, 7.0], "range": [2.3, 1.9, 1.6], "range_without_RPBE": [2.3, 1.9, 1.6]}}, "backward": {"rev-vdW-DF2_zero_point_change_to_the_top_eV": -0.01, "rev-vdW-DF2_prefactor_over_the_top_at_300_°C_per_s": "3.5e+12", "log10_rate_constant_per_s": {"rev-vdW-DF2": [2.0, 3.9, 5.2], "r²SCAN+rVV10": [-0.4, 1.8, 3.4], "optB88-vdW": [2.3, 4.1, 5.4], "RPBE": [0.3, 2.4, 3.9], "range": [2.7, 2.3, 2.0], "range_without_RPBE": [2.7, 2.3, 2.0]}}}, "in_rev-vdW-DF2": {"apart": {"SiFN(CH3)2*": "N to 1 Si; Si to 2 Pt and 1 Si", "SiN(CH3)2*": "N to 1 Si; Si to 1 Pt and 1 Si", "F*": "F to 1 Si"}, "along_the_path": {"before": {"eV_against_the_top_on_the_structures_mesh": -0.84, "parting_Si10–F11_Å": 1.62, "bonded": "N to 1 Si; Si to 2 Pt and 1 Si"}, "top": {"eV_against_the_top_on_the_structures_mesh": 0.0, "parting_Si10–F11_Å": 1.76, "bonded": "N to 1 Si; Si to 1 Pt; F to 1 Si"}, "after": {"eV_against_the_top_on_the_structures_mesh": -0.8, "parting_Si10–F11_Å": 3.73, "bonded": "N to 1 Si; Si to 2 Pt; F to 1 Si"}}, "at_the_top": {"bonds_to_the_slab_Å": {"N5–Si(s)": [1.86], "Si10–Pt(s)": [2.5], "F11–Si(s)": [2.2]}, "own_bonds_Å": {"C1–N5": 1.49, "N5–C6": 1.49, "N5–Si10": 2.04, "Si10–F11": 1.76}, "bader_charge_e": -0.31, "bader_charges_e": {"C1": 0.28, "N5": -1.5, "C6": 0.27, "Si10": 1.31, "F11": -0.88}, "work_function_eV": {"clean": 5.07, "with_it": 4.5}, "d_band_centre_of_the_bonded_atoms_when_clean_eV": -3.28, "largest_move_of_a_slab_atom_Å": 0.18, "wavenumbers_cm-1": "105i 68 89 135 184 217 231 241 263 272 290 326 440 495 508 872 1005 1075 1097 1144 1207 1388 1413 1422 1429 1441 1447 2926 2930 2999 3003 3014 3046", "structure_Å": "C1 0.00 0.00 2.56; H2 -0.31 0.97 2.15; H3 -0.88 -0.67 2.62; H4 0.42 0.15 3.57; N5 1.03 -0.61 1.68; C6 1.42 -1.95 2.22; H7 0.55 -2.63 2.20; H8 1.78 -1.83 3.25; H9 2.21 -2.39 1.60; Si10 2.77 0.44 1.53; F11 1.99 1.97 1.88; Si(s) 0.55 -0.60 -0.12; Pt(s) 2.56 0.60 -0.96; Si(s) 1.70 2.80 -0.13"}}, "run_times": ["a search for a fragment's poses with the learned potential PET-MAD (107 atoms): 589 s on 16 vCPUs (AMD EPYC).", "a search for a step's saddles with the learned potential PET-MAD (107 atoms): 1,584 s on 16 vCPUs (AMD EPYC).", "rev-vdW-DF2 search for a saddle and its ends in our DFT code, with the learned potential PET-MAD choosing the steps, 2 runs (107 atoms): 683 to 1,143 s each on 16 vCPUs (AMD EPYC).", "rev-vdW-DF2 relaxation of a slab in our DFT code (96 atoms): 43 s on 16 vCPUs (AMD EPYC).", "rev-vdW-DF2 single point on a slab in our DFT code, with a search for lower electronic states, 3 runs (96 to 107 atoms): 25 to 295 s each on 16 vCPUs (AMD EPYC).", "r²SCAN+rVV10 single point on a slab in our DFT code, with a search for lower electronic states, 2 runs (96 to 107 atoms): 137 to 211 s each on 16 vCPUs (AMD EPYC).", "optB88-vdW single point on a slab in our DFT code, with a search for lower electronic states, 2 runs (96 to 107 atoms): 42 to 90 s each on 16 vCPUs (AMD EPYC, Intel Xeon).", "RPBE single point on a slab in our DFT code, with a search for lower electronic states, 2 runs (96 to 107 atoms): 25 to 99 s each on 16 vCPUs (AMD EPYC, Intel Xeon).", "searches for saddles and their ends with a learned potential, and not DFT (107 atoms): 18 s on one shared H100.", "rev-vdW-DF2 force constants of an adsorbate by finite differences in our DFT code, 2 runs (107 atoms): 1,450 to 2,709 s each on 16 vCPUs (Intel Xeon)."]}